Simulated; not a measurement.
{"formula": "La3Pt4Al2", "space_group": "C2/m", "property": "orbital make-up of the electronic states", "method": {"name": "r²SCAN, with Löwdin's projections of the states", "program": "our DFT code", "known_error": "In our tests on 61 crystals, our DFT code and VASP agreed within 0.05 eV on a centre and 1 point on a share nine times in ten, but another choice of orbitals often changes a share by 10 to 60% of itself, and typically moves a centre by 0.1 eV, or by 0.3 for an early metal's d and 0.7 for a metal's p."}, "notes": ["Our DFT code projects the states on free atoms' orbitals, made orthogonal by Löwdin's method, and our own script averages over energy, so counts and shares are approximate.", "A shell's centre is the mean energy of the middle 80% of its filled states, over all its element's atoms, and its marks are the means around their 10% and 90% points. Its count includes its share of the bonds, so a formally empty shell has one too.", "Energies are from the Fermi level, and states are counted down to −12 eV, or −17 for La 5d and Al 3p. A shell may have gaps between its marks, so its centre is a mean and needn't be a level. Weight in a distant band can pull a mark far out, and the centre too.", "Densities of states are of both spins, and are converged to about 5%, except beside narrow peaks and in dips. Those at the Fermi level are averaged over about 0.1 eV, so beside a steep edge they take in its tail.", "The rest of the states lies in shells that aren't named, such as most elements' outer s, or in no orbital, as between the atoms. Most metals' empty p shells aren't projected on, so their neighbours' counts and shares take in part of that weight.", "The d shell of La is wide enough to take in part of the neighbours' states, so its weight in the filled states and at the Fermi level can be too high.", "The f shell of La is empty in the free atom, so its count is mixed in from other states, and its weight in the filled states and at the Fermi level depends much on the projection.", "These states are calculated without spin–orbit coupling, which would split Pt 5d."], "values": {"filled_shells": {"La 5d": {"electrons_per_atom": 2.1, "centre_eV": -2.59, "lower_mark_eV": -5.6, "upper_mark_eV": -0.3}, "La 4f": {"electrons_per_atom": 0.2, "centre_eV": -2.3, "lower_mark_eV": -4.6, "upper_mark_eV": -0.2}, "Pt 5d": {"electrons_per_atom": 9.0, "centre_eV": -3.65, "lower_mark_eV": -5.2, "upper_mark_eV": -2.3}, "Al 3p": {"electrons_per_atom": 2.1, "centre_eV": -3.13, "lower_mark_eV": -6.0, "upper_mark_eV": -0.4}}, "states_at_the_fermi_level_per_eV_per_atom": 0.61, "mean_states_per_eV_per_atom_in_ranges_from_the_fermi_level": {"−1.5 to 0 eV": 0.48, "−0.3 to 0 eV": 0.57, "0 to 0.3 eV": 0.64, "0 to 1.5 eV": 0.77}, "shares_at_the_fermi_level_percent": {"La 5d": 46, "Al 3p": 19, "Pt 5d": 13, "La 4f": 5, "the rest": 17}, "states_at_the_fermi_level_per_eV_per_atom_of_its_element": {"La 5d": 0.84, "La 4f": 0.087, "Pt 5d": 0.18, "Al 3p": 0.53}}, "structure": {"cell": {"a": 10.785, "b": 4.285, "c": 8.863, "beta": 99.79}, "sites": [["La", "2a", 0, 0, 0], ["La", "4i", 0.383, 0, 0.6176], ["Pt", "4i", 0.0914, 0, 0.6402], ["Pt", "4i", 0.2842, 0, 0.9106], ["Al", "4i", 0.3164, 0, 0.2068]], "relaxed_in": "r²SCAN", "starting_structure": "a calculated one from the Alexandria database"}, "ground_state": {"method": "r²SCAN", "program": "our DFT code", "energy_above_hull_meV_per_atom": 70, "magnetic_order": "none"}, "notes_on_the_results": {"notes": ["Within 1.5 eV of the Fermi level the density of states, per eV and atom and averaged over about 0.1 eV, is highest (1.00) at +1.30 eV. Within 1.5 eV of the Fermi level it is lowest (0.34) at the lower end of that range.", "The remaining notes are on the crystal's structure and ground state.", "Another structure of this formula, one from Alexandria in space group C2/m too but with its atoms arranged differently, lies 20 meV per atom below the crystal."]}, "run_times": {"this_property": ["Our DFT code, r²SCAN single point with density of states (9 atoms, 324 k-points, 2,312-point k-mesh for the density of states): 64 s on 16 vCPUs (Intel Xeon)."]}}